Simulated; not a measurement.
{"formula": "Ca2VO4", "space_group": "Pbam", "property": "relaxed structure and formation energy", "method": {"name": "r²SCAN+U (U = 1 eV on V)", "program": "dft", "known_error": "On oxides and halides with a U in our tests, it missed measured formation enthalpies by 0.03 eV per atom and volumes by 1% on average. Its competing phases and elements may have used any of our builds. Put on one zero, their energies agreed within 0.13 meV per atom in nine of ten, but about one magnetic run in fifty ended in another state."}, "notes": ["A learned potential took the relaxation's first steps, and DFT finished it. No distortion of lower symmetry was looked for, except any that an order of spins or orbitals brings, so the crystal may be unstable against one.", "The hull is built from a list of measured and predicted phases of these elements, in the same method. Most of those were relaxed by a learned potential and then loosely by DFT, which in a few left the potential's cell as it was.", "The energies of the metals with a U, and of O₂, F₂ and Cl₂, each have a shift that is fitted to measured formation enthalpies.", "A label such as O1 counts that element's sites, in the structure's order.", "The formation energy is relative to fcc Ca, V's fitted energy and O₂'s fitted energy.", "In our tests on six oxides and oxyhalides of Ti or V with one d electron, the gap in r²SCAN with a U was 0.1 to 0.7 eV too narrow in three, but about 0.8 too wide in the three whose measured gaps are only 0.1 to 0.2 eV.", "r²SCAN+U can choose the wrong magnetic order, or give one to a crystal that really has none.", "A U can give moments to a compound with one d electron that really has none, as it does the metal SrVO₃, and VO₂, whose ions really pair."], "caution": "Some of these results are doubtful; see the notes after them.", "structure": {"cell": {"a": 5.657, "b": 9.229, "c": 3.188}, "sites": [["Ca", "4g", 0.0807, 0.3203, 0], ["V", "2b", 0, 0, 0.5], ["O", "4g", 0.2173, 0.0499, 0], ["O", "4h", 0.1223, 0.8149, 0.5]], "relaxed_in": "r²SCAN+U (U = 1 eV on V)", "before_relaxation": {"source": "a calculated one from the Open Quantum Materials Database", "space_group": "Pbam", "cell": {"a": 5.648, "b": 9.257, "c": 3.194}, "sites": [["Ca", "4g", 0.0809, 0.3203, 0], ["V", "2b", 0, 0, 0.5], ["O", "4g", 0.2198, 0.0498, 0], ["O", "4h", 0.1236, 0.8129, 0.5]]}}, "values": {"formation_energy_eV_per_atom": -3.023, "energy_above_hull_meV_per_atom": 24, "band_gap_eV": 1.58, "gap_is_direct": false, "least_direct_gap_eV": 1.67, "density_g_per_cm3": 3.89, "volume_Å3_per_atom": 11.89, "magnetic_order": "ferromagnetic", "kind_of_order_is_decided_in_this_method": false, "net_moment_μB_per_formula_unit": 1.0, "dimensions_of_bonding": 3, "is_polar": false, "nearest_neighbours_Å": {"V–O": 1.84, "Ca–O": 2.32}, "neighbours": {"Ca": "7 O at 2.32 to 2.61 Å", "V": "6 O (2 at 1.84 and 4 at 2.06 Å, the nearest two 180° apart) [VO₆ octahedron, uneven bonds, angles 79 to 101°]", "O1": "2 V at 2.06 Å (101° apart) and 3 Ca (1 at 2.38, 1 at 2.41 and 1 at 2.61 Å)", "O2": "1 V at 1.84 Å and 4 Ca (2 at 2.32 and 2 at 2.33 Å)"}, "shortest_distances_of_other_pairs_Å": {"Ca–Ca": 3.11, "V–V": 3.19, "Ca–V": 3.3}, "lowest_mixture_of_other_formulas": [{"formula": "Ca5V3O12", "space_group": "Pnma", "share_of_atoms": 0.571, "formation_energy_eV_per_atom": -3.032, "structure_is_from": "the Materials Project"}, {"formula": "CaO", "space_group": "Fm-3m", "share_of_atoms": 0.229, "formation_energy_eV_per_atom": -3.293, "structure_is_from": "the Materials Project"}, {"formula": "CaV2O4", "space_group": "P2_1/c", "share_of_atoms": 0.2, "formation_energy_eV_per_atom": -2.81, "structure_is_from": "the Materials Project"}], "energy_above_that_mixture_meV_per_atom": 24}, "notes_on_the_results": {"notes": ["Through its 7 O, Ca shares faces with 2 Ca, edges with 3 Ca and 4 V, and corners with 6 Ca and 2 V. Through its 6 O, V shares edges with 8 Ca and 2 V, and corners with 4 Ca.", "Another structure of this formula, one built by analogy with a form of Ca₂MnO₄, in space group I4_1/acd, lies 12 meV per atom below the crystal. That structure has a formation energy of −3.035 eV per atom and 11.8 Å³ per atom, and is listed with 28 atoms in its primitive cell. On its own mesh of k-points, that structure's gap is 0.1 eV in r²SCAN+U (a full calculation may find another magnetic order, and a gap that differs by about 1 eV).", "The magnetic order is undecided, since the lowest states are too close to rank with confidence.", "Occupations of the d shells' natural orbitals, out of 1 for each spin, with U = 1 eV on V: V, majority 0.99, 0.39, 0.29, 0.23, 0.22 and minority 0.32, 0.28, 0.18 × 2, 0.09.", "The electrons with a U may settle in several states, and this is the lowest that a search found in this cell.", "The band gap is indirect, from a point near k = (0.47, 0.04, 0.22) to the zone-boundary point k = (0, 0, 0.5). Both edges of the gap belong to the majority spin. The least direct gap within one spin lies at a point near k = (0.46, 0.03, 0.22). Here k is in the reciprocal axes of the conventional cell."]}, "run_times": {"relaxation_and_ground_state": ["The learned potential PET-OMat, first guess at the structure, which DFT may not use (14 atoms): 7 s on 4 vCPUs (AMD EPYC).", "r²SCAN+U single point, 16 runs: from 6 s (14 atoms, 30 k-points, spin-polarised, light settings) to 46 s (28 atoms, 36 k-points, spin-polarised, light settings) on 4 vCPUs, summing to 5.1 min.", "r²SCAN+U single point, 2 runs (spin-polarised): 15 s (14 atoms, 240 k-points) and 18 s (56 atoms, 16 k-points, light settings) on 16 vCPUs (AMD EPYC).", "r²SCAN+U search for the lowest filling of the orbitals, 2 runs (14 atoms, 20 k-points, spin-polarised, light settings): 4 to 22 s each on 4 vCPUs.", "r²SCAN+U relaxation (14 atoms, 60 k-points, spin-polarised, 6 steps): 4 s on one H100 GPU.", "r²SCAN+U single point with band energies (14 atoms, 240 k-points, bands at 89 k-points, spin-polarised): 14 s on 16 vCPUs (AMD EPYC).", "r²SCAN+U single point with band energies, 2 runs (14 atoms, 240 k-points, spin-polarised): 19 s (bands at 34 k-points) and 45 s (bands at 39 k-points) on 4 vCPUs.", "Together these used 39 vCPU-minutes and 4 s of an H100."]}}